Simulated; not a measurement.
{"formula": "TlNiCrCl6", "space_group": "P312", "property": "magnetic ground state among collinear orders", "method": {"name": "r²SCAN+U+rVV10 (U = 2.4 eV on Ni and 1 eV on Cr)", "program": "dft", "known_error": "On oxides and halides with a U in our tests, it told rightly whether a magnet has a net moment or is an antiferromagnet in 158 of 184, missed measured ordered moments by 0.3 μB on average, and gave an order to 10 of 11 that really have none. Its competing phases and elements may have used any of our builds. Put on one zero, their energies agreed within 0.13 meV per atom in nine of ten, but about one magnetic run in fifty ended in another state."}, "notes": ["The moments are spins alone, and a site's is that within a sphere whose radius is about 0.4 of its atom's shortest bond.", "The values with spin–orbit coupling rest on a further run, with no atom moved and the spins started along c. All the others leave it out.", "In our tests on five chlorides and bromides, the gap in r²SCAN with a U was up to 1.5 eV too narrow."], "caution": "Some of these results are doubtful; see the notes after them.", "values": {"magnetic_order": "antiferromagnetic", "kind_of_order_is_decided_in_this_method": false, "net_moment_μB_per_formula_unit": 0.0, "site_moments_μB": {"Ni": [1.67, -1.67], "Cr": [2.74, -2.74], "Cl": [0.06, -0.06]}, "with_spin_orbit": {"sizes_of_spin_moments_μB": {"Ni": 1.67, "Cr": 2.74}}, "without_it_on_the_same_k_points": {"sizes_of_spin_moments_μB": {"Ni": 1.67, "Cr": 2.74}}, "list_of_orders": [{"order": "the ground state's order (spins opposed in all of the Cr–Ni pairs at 3.55 Å and all of the Ni–Ni pairs at 7.10 Å)", "energy_meV_per_magnetic_atom": -10.6}, {"order": "Cr opposed to Ni (spins opposed in all of the Cr–Ni pairs at 3.55 Å and none of the Ni–Ni pairs at 7.10 Å)", "energy_meV_per_magnetic_atom": -10.4}, {"order": "spins opposed in 2/3 of the Cr–Ni pairs at 3.55 Å and all of the Ni–Ni pairs at 7.10 Å", "energy_meV_per_magnetic_atom": -7.2}, {"order": "parallel spins", "energy_meV_per_magnetic_atom": 0}]}, "structure": {"cell": {"a": 6.148, "c": 7.093}, "sites": [["Tl", "1a", 0, 0, 0], ["Ni", "1d", "1/3", "2/3", 0.5], ["Cr", "1f", "2/3", "1/3", 0.5], ["Cl", "6l", 0.3675, 0.0059, 0.3099]], "relaxed_in": "r²SCAN+U+rVV10 (U = 2.4 eV on Ni and 1 eV on Cr)", "starting_structure": "a calculated one from the Alexandria database"}, "ground_state": {"method": "r²SCAN+U+rVV10", "program": "dft", "energy_above_hull_meV_per_atom": 42}, "notes_on_the_results": {"notes": ["By their coarse meshes of k-points, the list's energies can be several meV off.", "The magnetic order is undecided, since the lowest states are too close to rank with confidence. One of them has a net moment of 1.0 μB per formula unit, and the values are for another. Spins are opposed in all of the Cr–Ni pairs at 3.55 Å.", "This is the lowest state found from nine collinear starts. The list's distances and energies, per Ni or Cr atom, are from rougher runs with fewer k-points, on the structure relaxed from parallel spins. With the two compared states relaxed and with the full k-points, this state lies 10.7 meV per Ni or Cr atom below parallel spins. The gap depends on the order: in r²SCAN+U+rVV10 and on the same k-points, another state, with a net moment of 1.0 μB per formula unit, has a gap that is 0.16 eV narrower. The list leaves out further states, from −7.1 up."]}}